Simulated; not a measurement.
{"formula": "Lu2Ti4O11", "space_group": "C2/c", "property": "point defect", "of": {"defect": "Lu on Ti's site", "site": ["Ti", "8f", 0.0319, 0.4815, 0.4031]}, "method": {"name": "r²SCAN supercell at one k-point, searched from several starting structures in PBEsol, corrected for its size, and set against HSE06's band edges", "program": "VASP 6.6.1, with our DFT code for the band edges and the permittivity, and pydefect 0.10.1 for the correction", "known_error": "This sort of defect wasn't checked systematically, but donors' levels deeper than 0.1 eV were 0.4 eV from measured ones on average, and anion vacancies' 0.6 eV, and localised holes were up to 0.8 eV too deep; formation energies were 0.5 eV off for Schottky and Frenkel pairs, nearly all in halides, and a like calculation of neutral oxygen vacancies was 0.8 eV off."}, "notes": ["Only the nearest neighbours are listed, so longer bonds may be left out. In such a compound of Ti, HSE06's gap may be too wide as well as too narrow, and the levels' depths err with it. The edges' error also passes into the formation energies of charged states, and of those with a shallow or localised carrier.", "The remaining notes are on the crystal's structure and ground state.", "In a wide-gap oxide of Ti, V, Nb, Ta, Mo or W, the gap in r²SCAN is typically 0 to 15% below the measured edge of absorption, by our tests."], "caution": "Some of these results are doubtful; see the notes after them.", "structure": {"cell": {"a": 13.235, "b": 4.991, "c": 12.79, "beta": 111.08}, "sites": [["Lu", "8f", 0.1883, -0.0021, 0.1156], ["Ti", "8f", 0.0319, 0.4815, 0.4031], ["Ti", "8f", 0.1118, 0.0161, 0.8236], ["O", "4e", 0, 0.6819, 0.25], ["O", "8f", 0.0427, 0.1607, 0.1681], ["O", "8f", 0.0763, 0.3504, 0.5551], ["O", "8f", 0.1275, 0.2024, 0.9545], ["O", "8f", 0.1641, 0.3103, 0.39], ["O", "8f", 0.2202, 0.1539, 0.7885]], "relaxed_in": "r²SCAN", "starting_structure": "a guess, made by putting other elements into another crystal's structure, and relaxing or resizing it with learned potentials"}, "values": {"host_band_gap_eV": 4.81, "stable_charges": [0, -1], "further_charges_may_be_stable": true, "transition_levels": [{"charges": "0/-1", "above_valence_band_eV": 0.98, "below_conduction_band_eV": 3.83, "kind": "hole localised at the defect"}], "formation_energy_with_fermi_level_at_valence_band_top_eV": {"+1": 2.63, "0": 2.59, "-1": 3.57}, "formation_energy_with_fermi_level_in_mid_gap_eV": 1.16, "growth_for_these_energies": {"favours_the_defect": "most", "chemical_potentials_from_elements_at_0_K_eV": {"Lu": -8.26, "Ti": -7.78}, "in_equilibrium_with": ["O₂ gas at 1000 K and 1 bar", "solid TiO₂ from the Materials Project", "solid Lu₂Ti₂O₇ (structure by analogy)"]}, "opposite_growth": {"chemical_potentials_from_elements_at_0_K_eV": {"Lu": -4.23, "Ti": -2.41}, "in_equilibrium_with": ["solid TiO₂ from the Materials Project", "solid Lu₂Ti₂O₇ (structure by analogy)", "solid Lu₃Ti₄O₁₂ (structure by analogy)"], "adds_to_formation_energy_eV": 1.34}, "unpaired_electrons": {"0": 1, "-1": 0}, "capture_of_a_carrier": {"charge_before": 0, "captures": "electron", "zero_phonon_line_eV": 3.83, "relaxation_energy_eV": 1.23, "mean_phonon_energy_meV": 56, "huang_rhys_factor": 21.8, "classical_barrier_to_nonradiative_capture_eV": 1.38, "emission_peak_if_radiative_eV": 2.6, "emission_width_at_300_K_eV": 0.69}}, "ground_state": {"method": "r²SCAN", "program": "our DFT code", "energy_above_hull_meV_per_atom": 5, "magnetic_order": "none"}, "notes_on_the_results": {"notes": ["Charges from +3 to −1 were calculated, in a supercell of 102 atoms whose images lie 10.0 Å apart. There, at one mean-value k-point, away from Γ, VASP relaxed 17 defect structures with PBEsol, and then, with r²SCAN, the best at each charge that the defect held. A relaxation stops, often at its first step in the second functional, once it is predicted to gain under 4 meV more in the first or 8 meV in the second, and that gain is counted. One that runs out of steps may have up to 50 meV left. The size correction (after Kumagai and Oba) uses a static permittivity of 18 to 47 by axis. Of two sites it is on the one that is lowest at a charge of −1, by 1.02 eV in PBEsol. Its other charges were started only there, and on another site its levels may differ.", "Aligned by the mean electrostatic potential, HSE06's valence-band top lies 0.70 eV below r²SCAN's, and its conduction-band bottom 0.59 eV above r²SCAN's, whose gap is 3.51 eV with the supercell's settings. Unless it is said below, a deep level stays put while those edges move, so its depth changes by that edge's shift.", "At the level (0/−1) the hole is localised on a single O (one with 2 Lu and 1 Ti neighbours). Its energy is taken from the orbital that it empties, in the distorted cell with that orbital filled, since r²SCAN would spread it out, and moves with the valence-band top from r²SCAN to HSE06. It isn't known whether the defect can turn positive, since no starting structure put a second hole into the first one's distortion.", "At a charge of −1, it has 6 O at 2.12 to 2.19 Å, where Ti had 6 O at 1.89 to 2.10 Å. At a charge of 0 the defect has the localised hole. 64% of its orbital is on one O, with 16% on another O nearby. The first O's bond to Ti, of 1.84 Å, lengthens by 0.18 Å, and its 2 bonds to Lu, of 2.19 Å, lengthen by 0.06 Å.", "At a charge of +1 it or the atoms near it can rearrange, but the best such structure that was found misses being stable by 0.05 eV where it comes nearest: it has 6 O at 2.08 to 2.19 Å, where Ti had 6 O at 1.89 to 2.10 Å, and lies 0.4 Å off the site, and two O have formed a bond of 1.56 Å.", "These energies put the crystal 5 meV per atom above its competing phases of other formulas, which is within the functional's error, so it is taken as level with them, which narrows the chemical potentials' range or fixes them.", "At a charge of 0 the defect can capture an electron from the conduction-band bottom, which frees 3.83 eV. The atoms then move, by 3.1 amu^½ Å in mass-weighted distance, and give 1.23 eV to phonons, so the emission peaks at 2.60 eV. Of that relaxation, 0.29 eV is the correction for the cell's size, mostly for the ions' polarisation beyond it. The motion and its forces are only those within the cell. By the forces that set off that motion, the phonons' mean energy is 56 meV, and so the Huang–Rhys factor is 22. That makes the band 0.62 eV wide at half its height in the cold, and 0.69 eV at 300 K. The two states' parabolas cross 1.4 eV up, which is the classical barrier to capture without light. Any error in HSE06's gap passes into these energies. Stiff modes rule the phonons' mean energy, so the Huang–Rhys factor is a lower bound. The electron is taken from its band's edge, though by this method it first traps itself in this crystal, by 0.57 eV, which would lower the zero-phonon line by as much. In our tests in GaN, this method's emission peaks were 0.15 to 0.9 eV too low.", "By this method a hole also traps itself in the perfect crystal, by 0.67 eV, so no more than the rest of its depth binds it to the defect.", "O₂ is taken as no richer than at 1000 K and 1 bar, and all else is at 0 K. With the Fermi level less than 1.24 eV below the conduction-band bottom its energy is below zero, so it would form until it had pushed the Fermi level back."]}, "run_times": {"this_property": ["Our DFT code, r²SCAN single point (34 atoms, 30 k-points): 36 s on 4 vCPUs (Intel Xeon).", "Our DFT code, HSE06 single point with band energies (34 atoms, 25 k-points, bands at 5 k-points): 3.6 min on 16 vCPUs (AMD EPYC).", "Our DFT code, r²SCAN single point with band energies (34 atoms, 54 k-points, bands at 4 k-points): 7 s on 16 vCPUs (AMD EPYC).", "Our DFT code, r²SCAN DFPT Γ-point phonons, permittivity and Born charges with their ground state (34 atoms, 30 k-points, further k-points of its own for the field's response): 2.1 min on 16 vCPUs (AMD EPYC).", "pydefect, finite-size charge corrections, 27 runs: 2 to 6 s each on 4 vCPUs (AMD EPYC), summing to 77 s.", "Its runs, timed or not, include those on the perfect crystal, and any on an element, but not those behind its hull of competing phases."]}}